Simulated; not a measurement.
{"formula": "K2(NO2)(NO3)", "space_group": "P1", "property": "refractive index and optical absorption", "method": {"name": "r²SCAN by independent particles, moved to HSE06's gap, without excitons, local fields, phonons or spin–orbit coupling", "program": "dft", "known_error": "In our tests on 54 crystals with direct gaps over 1.2 eV, it missed the refractive index measured below the gap by 3% on average, while Abbe numbers were about a quarter too high, and absorption near the edge was often only half the measured."}, "notes": ["Local fields, which are strong in a molecule or a molecular ion, would lower the index most along its bonds, and can halve the birefringence.", "The nitrite ion also absorbs light near 3.5 eV, by an excitation within the ion, which a band gap leaves out (in water at 354 nm: Holliman et al., 2017, Sci. Rep. 7, 11105).", "Coordinates of k are in the reciprocal axes of the conventional cell.", "The remaining notes are on the crystal's structure and ground state.", "The gap in r²SCAN is typically 20 to 30% too narrow, by our tests."], "values": {"refractive_index_at_long_wavelengths": 1.51, "electronic_permittivity": 2.29, "refractive_index_at_589_nm": 1.53, "refractive_index_at_589_nm_by_polarisation": {"at 29° from c": 1.36, "at 37° from b": 1.54, "at 48° from a": 1.68}, "birefringence_at_long_wavelengths": 0.294, "birefringence_at_589_nm": 0.315, "abbe_number": 39, "onset_of_direct_absorption_at_1_per_μm_eV": 4.33, "onset_above_band_gap_eV": 0.04, "onset_of_direct_absorption_at_10_per_μm_eV": 6.34, "direct_absorption_at_589_nm_per_μm": 0, "efficiency_of_an_ideal_solar_cell_0.5_μm_thick_by_direct_absorption_percent": 0.0}, "structure": {"cell": {"a": 4.494, "b": 5.19, "c": 6.708, "alpha": 89.55, "beta": 106.12, "gamma": 94.23}, "sites": [["K", "1a", 0, 0, 0], ["K", "1a", 0.1632, 0.5308, 0.5158], ["N", "1a", 0.5041, 0.4641, 0.0081], ["N", "1a", 0.581, 0.0433, 0.5329], ["O", "1a", 0.3149, 0.041, 0.4076], ["O", "1a", 0.429, 0.6841, 0.9404], ["O", "1a", 0.7025, 0.248, 0.6289], ["O", "1a", 0.7199, 0.8408, 0.566], ["O", "1a", 0.7752, 0.457, 0.1243]], "relaxed_in": "r²SCAN", "starting_structure": "a calculated one from the Alexandria database"}, "ground_state": {"method": "r²SCAN", "program": "dft", "energy_above_hull_meV_per_atom": 17, "magnetic_order": "none"}, "notes_on_the_results": {"notes": ["Every transition is moved up by 1.39 eV, which makes the least direct gap 4.32 eV, as in HSE06. The band gap in HSE06 is 4.30 eV, and without phonons nothing is absorbed between the two.", "The transition across r²SCAN's least direct gap, at a point near k = (0.44, 0.17, 0.17), is weak: its Kane energy 2|p|²/m is 0.02 eV, as a mean over polarisations. The first transition at that point whose mean Kane energy is 1 eV or more lies 2.42 eV higher.", "Some polarisation reaches 1 per μm at 4.32 eV, and at 4.78 eV all of them do, a spread of 0.45 eV. The first polarisation lies at 16° from c and the last at 43° from a, 60° apart.", "Up to 11 eV, the mean ε₂, smoothed by 0.1 eV, has peaks of 4.3 at 6.8 eV, 4.3 at 7.1 eV and 0.41 at 8.9 eV.", "The onsets share the error of HSE06's gap. In our tests on crystals other than halides to which it gave 4 to 6 eV, HSE06 missed 14 measured band gaps by 0.4 eV on average, nearly always too narrow, and 28 edges of absorption by as much, either way."]}, "run_times": {"this_property": ["HSE06 single point with band energies (9 atoms, 75 k-points, bands at 11 k-points): 15 s on 16 vCPUs (Intel Xeon Platinum 8488C).", "r²SCAN single point with independent-particle optics (9 atoms, 140 k-points, 60 bands, k·p interpolation between the k-points): 35 s on 4 vCPUs (AMD EPYC).", "r²SCAN single point with independent-particle optics (9 atoms, 140 k-points, 1 k-point for the optics, 16 empty bands): 29 s on 4 vCPUs (Intel Xeon).", "Together these used 8.3 vCPU-minutes."]}}